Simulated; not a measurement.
{"material": "amorphous Fe₆₆B₂₄Ta₁₀", "nominal_atomic_percent": {"B": 24.0, "Fe": 66.0, "Ta": 10.0}, "how_its_cells_were_made": "The learned potential PET-OMat-S 1.0 cooled 4 melts of about 100 atoms (starting temperature 3400 to 3800 K) at 93 to 100 K/ps, with its pressure corrected to DFT's, to 45% of their starting temperature, and then to 300 K in a few ps. VASP, in r²SCAN at one k-point, with collinear spin from a ferromagnetic start, then relaxed each glass's atoms and volume at 0 K. So fast a quench leaves more disorder than a real glass has, and the composition may really crystallise or unmix.", "cell": "Number 1 of 2. One cell's values scatter about the glass's.", "atoms_in_the_cell": {"B": 24, "Fe": 66, "Ta": 10}, "structure": {"method": "A learned potential's quench, relaxed in r²SCAN by VASP.", "cubic_cell_side_angstrom": 10.299, "positions_angstrom": {"B": [[10.26, 3.9, 1.78], [8.39, 5.61, 5.21], [4.07, 9.83, 2.85], [1.32, 3.27, 8.22], [3.98, 5.22, 8.18], [5.32, 0.11, 10.12], [7.36, 4.62, 1.31], [6.1, 8.74, 6.35], [8.26, 1.77, 6.38], [3.44, 7.43, 0.92], [3.15, 1.58, 5.75], [8.05, 9.49, 9.43], [3.61, 6.91, 7.86], [6.74, 3.02, 0.1], [5.14, 4.4, 7.05], [0.05, 7.62, 0.09], [7.28, 6.34, 3.92], [6.65, 0.57, 3.72], [10.12, 4.08, 7.63], [5.82, 3.49, 4.08], [5.63, 4.12, 0.96], [6.88, 4.37, 7.51], [9.32, 8.77, 2.9], [4.61, 4.92, 4.25]], "Fe": [[6.55, 2.6, 2.28], [0.07, 5.05, 5.33], [10.17, 1.83, 7.73], [1.0, 9.69, 0.91], [7.23, 0.94, 0.18], [5.14, 7.86, 2.16], [5.28, 9.38, 4.43], [8.63, 2.95, 1.04], [4.16, 8.55, 6.79], [0.54, 1.91, 1.66], [1.35, 2.96, 6.12], [8.44, 5.66, 7.32], [8.71, 3.67, 6.1], [1.6, 6.1, 0.66], [2.55, 4.31, 9.56], [9.94, 1.25, 5.29], [0.7, 0.07, 3.3], [7.54, 7.5, 5.52], [8.07, 8.5, 7.42], [8.31, 4.51, 3.28], [0.51, 7.61, 2.14], [6.18, 9.48, 8.37], [8.28, 7.35, 9.51], [4.87, 0.55, 6.49], [6.63, 8.81, 0.54], [10.27, 3.07, 3.75], [7.58, 2.28, 4.46], [9.34, 6.88, 3.93], [2.52, 8.61, 2.53], [5.8, 1.63, 8.71], [1.88, 8.13, 6.83], [4.47, 2.25, 0.43], [0.65, 5.36, 2.99], [4.72, 1.44, 4.01], [2.1, 3.71, 1.6], [7.78, 4.89, 9.53], [7.32, 8.78, 3.44], [6.22, 6.28, 0.35], [3.92, 5.84, 6.03], [9.52, 0.99, 10.03], [9.38, 5.58, 0.97], [8.14, 0.54, 7.91], [4.19, 3.5, 2.67], [10.04, 7.16, 6.76], [1.51, 7.06, 4.74], [4.05, 5.36, 0.67], [8.06, 2.83, 8.54], [3.7, 9.64, 0.73], [2.86, 1.09, 2.07], [7.39, 0.03, 5.61], [4.22, 3.3, 5.42], [8.98, 9.05, 0.9], [6.3, 2.56, 6.58], [0.14, 3.62, 9.92], [5.69, 0.24, 1.95], [10.29, 6.02, 8.98], [6.46, 4.95, 5.42], [5.95, 5.31, 2.72], [2.14, 2.1, 4.01], [5.33, 7.05, 4.63], [1.91, 0.41, 7.08], [4.74, 7.98, 9.58], [2.36, 4.49, 4.54], [5.49, 4.07, 9.11], [7.85, 6.99, 1.97], [3.85, 0.07, 8.68]], "Ta": [[10.25, 9.29, 8.51], [2.22, 8.03, 9.37], [5.97, 6.59, 7.75], [3.18, 6.19, 2.89], [8.64, 0.72, 2.58], [3.57, 2.75, 7.8], [2.69, 9.74, 4.8], [1.87, 1.35, 9.75], [9.83, 9.09, 5.15], [1.81, 5.46, 7.27]]}}, "density": {"method": "The volume that VASP's r²SCAN gave after the learned potential's quench.", "known_error": "Against 31 measured amorphous metals it was 3% high on average, and its root-mean-square error in a change was 9%.", "g_per_cm3": 8.75}}